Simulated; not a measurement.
{"series": "Pd adatoms at steps of Re", "what_changes": "the step", "about": "These values are gathered from the members' own records, and the series may have further members that aren't given here. A pair of members is compared in the methods that have both. The methods disagree on it if two put it in opposite orders, each by more than any stated margin, and it's otherwise too close to tell if one is within that margin. Signs are counted likewise. A percentage is null where the mean size is within the margin. Agreement between methods doesn't show that they're right.", "quantities": [{"quantity": "barrier for hopping along the step's foot, in eV", "methods_and_checks": ["Plane-wave PAW in the DFT code. Sites and paths were searched on a learned potential that was corrected to each member's first method, and were converged in every semilocal one, while any hybrid's values are single points. The steps lie only four to six rows apart, and wider terraces weren't tried. That, the slab's thinness and its k-mesh can each move a small value by a large part of itself. A barrier for hopping is the highest saddle on the lowest route that was found from the adatom's lowest site to a copy of it, less that site's energy. Against 5 measured barriers along steps, r²SCAN+rVV10's median error is 35% (0.27 eV), and against 10 measured Ehrlich–Schwoebel barriers it is 0.15 eV (120% of their mean size), with 0.68 eV the worst. PBEsol's are 39% and 136%, and RPBE's 30% and 98%. Always guessing the median measured value would err by 18% and 0.05 eV (44%), so both miss our marks. It was noticed afterwards that one measured descent probably counts from a trap at the step's brink. Counted so, r²SCAN+rVV10's median error falls to 0.10 eV (85%), which still misses. Real steps have kinks, at which descent can be easier."], "members": [{"member": "a B step (with a triangular microfacet) of Re(0001)", "r²SCAN+rVV10": 0.428, "PBEsol": 0.473, "RPBE": 0.386}, {"member": "an A step (with a square microfacet) of Re(0001)", "r²SCAN+rVV10": 0.8, "PBEsol": 0.829, "RPBE": 0.709}], "agreement": {"margin": 0.02, "all methods": {"on_each_member's_sign": {"agree": 2, "disagree": 0}, "on_each_pair's_order": {"agree": 1, "disagree": 0}}, "PBEsol against r²SCAN+rVV10": {"on_each_member's_sign": {"agree": 2, "disagree": 0}, "on_each_pair's_order": {"agree": 1, "disagree": 0}, "mean_difference": 0.037, "mean_absolute_difference_as_percent_of_the_mean_size": 6.0, "mean_absolute_difference_in_changes_between_members_as_percent_of_their_mean_size": 4.3}, "RPBE against r²SCAN+rVV10": {"on_each_member's_sign": {"agree": 2, "disagree": 0}, "on_each_pair's_order": {"agree": 1, "disagree": 0}, "mean_difference": -0.0665, "mean_absolute_difference_as_percent_of_the_mean_size": 10.8, "mean_absolute_difference_in_changes_between_members_as_percent_of_their_mean_size": 13.2}}}, {"quantity": "Ehrlich–Schwoebel barrier, by a hop, in eV", "methods_and_checks": ["Plane-wave PAW in the DFT code. Sites and paths were searched on a learned potential that was corrected to each member's first method, and were converged in every semilocal one, while any hybrid's values are single points. The steps lie only four to six rows apart, and wider terraces weren't tried. That, the slab's thinness and its k-mesh can each move a small value by a large part of itself. An Ehrlich–Schwoebel barrier is the descent's saddle less that of the terrace's hop. Against 5 measured barriers along steps, r²SCAN+rVV10's median error is 35% (0.27 eV), and against 10 measured Ehrlich–Schwoebel barriers it is 0.15 eV (120% of their mean size), with 0.68 eV the worst. PBEsol's are 39% and 136%, and RPBE's 30% and 98%. Always guessing the median measured value would err by 18% and 0.05 eV (44%), so both miss our marks. It was noticed afterwards that one measured descent probably counts from a trap at the step's brink. Counted so, r²SCAN+rVV10's median error falls to 0.10 eV (85%), which still misses. Real steps have kinks, at which descent can be easier."], "members": [{"member": "a B step (with a triangular microfacet) of Re(0001)", "r²SCAN+rVV10": 0.067, "PBEsol": 0.103, "RPBE": 0.027}, {"member": "an A step (with a square microfacet) of Re(0001)", "r²SCAN+rVV10": 0.177, "PBEsol": 0.226, "RPBE": 0.09}], "agreement": {"margin": 0.02, "all methods": {"on_each_member's_sign": {"agree": 2, "disagree": 0}, "on_each_pair's_order": {"agree": 1, "disagree": 0}}, "PBEsol against r²SCAN+rVV10": {"on_each_member's_sign": {"agree": 2, "disagree": 0}, "on_each_pair's_order": {"agree": 1, "disagree": 0}, "mean_difference": 0.0425, "mean_absolute_difference_as_percent_of_the_mean_size": 34.8, "mean_absolute_difference_in_changes_between_members_as_percent_of_their_mean_size": 11.8}, "RPBE against r²SCAN+rVV10": {"on_each_member's_sign": {"agree": 2, "disagree": 0}, "on_each_pair's_order": {"agree": 1, "disagree": 0}, "mean_difference": -0.0635, "mean_absolute_difference_as_percent_of_the_mean_size": 52.0, "mean_absolute_difference_in_changes_between_members_as_percent_of_their_mean_size": 42.7}}}, {"quantity": "energy at the step's foot, from the terrace, in eV", "methods_and_checks": ["Plane-wave PAW in the DFT code. Sites and paths were searched on a learned potential that was corrected to each member's first method, and were converged in every semilocal one, while any hybrid's values are single points. The steps lie only four to six rows apart, and wider terraces weren't tried. That, the slab's thinness and its k-mesh can each move a small value by a large part of itself. It is negative where the step's foot binds the adatom more strongly than the terrace does. It wasn't checked against measurements."], "members": [{"member": "a B step (with a triangular microfacet) of Re(0001)", "r²SCAN+rVV10": -0.658, "PBEsol": -0.68, "RPBE": -0.485}, {"member": "an A step (with a square microfacet) of Re(0001)", "r²SCAN+rVV10": -1.013, "PBEsol": -1.019, "RPBE": -0.815}], "agreement": {"margin": 0.02, "all methods": {"on_each_member's_sign": {"agree": 2, "disagree": 0}, "on_each_pair's_order": {"agree": 1, "disagree": 0}}, "PBEsol against r²SCAN+rVV10": {"on_each_member's_sign": {"agree": 2, "disagree": 0}, "on_each_pair's_order": {"agree": 1, "disagree": 0}, "mean_difference": -0.014, "mean_absolute_difference_as_percent_of_the_mean_size": 1.7, "mean_absolute_difference_in_changes_between_members_as_percent_of_their_mean_size": 4.5}, "RPBE against r²SCAN+rVV10": {"on_each_member's_sign": {"agree": 2, "disagree": 0}, "on_each_pair's_order": {"agree": 1, "disagree": 0}, "mean_difference": 0.185, "mean_absolute_difference_as_percent_of_the_mean_size": 22.2, "mean_absolute_difference_in_changes_between_members_as_percent_of_their_mean_size": 7.0}}}, {"quantity": "adsorption energy at the step's foot, in eV", "methods_and_checks": ["Plane-wave PAW in the DFT code. Sites and paths were searched on a learned potential that was corrected to each member's first method, and were converged in every semilocal one, while any hybrid's values are single points. The steps lie only four to six rows apart, and wider terraces weren't tried. That, the slab's thinness and its k-mesh can each move a small value by a large part of itself. An adsorption energy is from the clean slab and the free atom, and is negative where the atom binds. Against 26 measured adsorption energies of metal atoms, nearly all on metals, r²SCAN+rVV10's median error is 26% (0.53 eV; always guessing the measured median gives 15%), and it binds too strongly in 21. That misses our mark of 10%."], "members": [{"member": "a B step (with a triangular microfacet) of Re(0001)", "r²SCAN+rVV10": -5.071, "PBEsol": -5.124, "RPBE": -3.883}, {"member": "an A step (with a square microfacet) of Re(0001)", "r²SCAN+rVV10": -5.481, "PBEsol": -5.512, "RPBE": -4.26}], "agreement": {"margin": 0.02, "all methods": {"on_each_member's_sign": {"agree": 2, "disagree": 0}, "on_each_pair's_order": {"agree": 1, "disagree": 0}}, "PBEsol against r²SCAN+rVV10": {"on_each_member's_sign": {"agree": 2, "disagree": 0}, "on_each_pair's_order": {"agree": 1, "disagree": 0}, "mean_difference": -0.042, "mean_absolute_difference_as_percent_of_the_mean_size": 0.8, "mean_absolute_difference_in_changes_between_members_as_percent_of_their_mean_size": 5.4}, "RPBE against r²SCAN+rVV10": {"on_each_member's_sign": {"agree": 2, "disagree": 0}, "on_each_pair's_order": {"agree": 1, "disagree": 0}, "mean_difference": 1.2, "mean_absolute_difference_as_percent_of_the_mean_size": 22.8, "mean_absolute_difference_in_changes_between_members_as_percent_of_their_mean_size": 8.0}}}]}